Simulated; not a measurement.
{"formula": "NbS2", "space_group": "P6_3/mmc", "property": "electric field gradients and quadrupole couplings", "method": {"name": "r²SCAN+rVV10", "program": "dft", "known_error": "In our tests on 74 crystals, none a known magnet or with a U, 83 quadrupole couplings lay typically 10% from the measured ones, but small ones can be far off, and in four salts with nearly degenerate d orbitals Fe's Mössbauer splittings were mostly 1.6 to 3 times too large."}, "notes": ["The gradients are for atoms at rest. Vzz is the tensor's principal value of largest size. A coupling is the size of eQVzz/h, for the isotope's tabulated quadrupole moment Q (Stone, IAEA, INDC(NDS)-0833, 2021).", "The remaining notes are on the crystal's structure and ground state.", "r²SCAN+rVV10 can choose the wrong magnetic order, or give one to a crystal that really has none."], "caution": "The crystal's structure or ground state is in some doubt; see the notes after the results.", "values": {"sites": {"Nb": {"Vzz_1e21_V_per_m2": -7.93, "asymmetry": 0.1, "Vzz_axis": "along c", "isotope": "93Nb", "quadrupole_coupling_size_MHz": 61.4, "highest_NQR_line_MHz": 10.2}, "S": {"Vzz_1e21_V_per_m2": -3.59, "asymmetry": 0.01, "isotope": "33S", "quadrupole_coupling_size_MHz": 6.02, "highest_NQR_line_MHz": 3.01}}}, "structure": {"cell": {"a": 3.34, "c": 12.139}, "sites": [["Nb", "2b", 0, 0, 0.25], ["S", "4f", "1/3", "2/3", 0.1216]], "relaxed_in": "r²SCAN+rVV10", "starting_structure": "a calculated one from the Materials Project"}, "ground_state": {"method": "r²SCAN+rVV10", "program": "dft", "energy_above_hull_meV_per_atom": 0, "magnetic_order": "antiferromagnetic"}, "notes_on_the_results": {"notes": ["By Löwdin's projections, Nb's d orbitals hold 4.00 electrons, and dxy + dx²−y² − (dxz + dyz)/2 − dz² is 0.00, with z along the axis of Vzz. These counts move charge from anions to cations, so they compare only between sites with like neighbours, and to about 0.03 electron. A positive imbalance makes Vzz more positive, but uneven p orbitals, which aren't counted, often outweigh it.", "The gradients are those of the magnetic state, whose order, uneven filling of the orbitals or slight distortion can give a site a gradient or an asymmetry that the structure's symmetry forbids. Where it makes a site's atoms differ, the largest is given. Vzz runs from −7.93 to −7.24 at Nb and from −3.59 to −3.24 at S. An NQR line leaves out the hyperfine field of that order, which would split it.", "The remaining notes are on the crystal's structure and ground state.", "In its magnetic order, a distortion shifts atoms by up to 0.02 Å, which is averaged out in the structure that is given.", "Calculated moments can open a gap as narrow as this crystal's in one that is really a metal, as r²SCAN's do in TaSe₂, though a real gap may also be wider."]}, "run_times": {"this_property": ["r²SCAN+rVV10 single point with electric field gradients (24 atoms, 256 k-points, spin-polarised): 58 s on 16 vCPUs (Intel Xeon).", "r²SCAN+rVV10 single point (24 atoms, 256 k-points, spin-polarised): 99 s on 16 vCPUs (AMD EPYC).", "Together these used 42 vCPU-minutes."]}}